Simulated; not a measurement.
{"formula": "MgRh2RuO6", "space_group": "R3", "property": "band gap and magnetic moments under pressure", "method": {"name": "r²SCAN, from cells of slightly less and more volume with the shape and atoms relaxed, at 0 K", "program": "dft", "known_error": "In our tests of r²SCAN on nine mostly stiff crystals without moments, the gap's dE/d ln V was on average 1.0 eV from the measured one and its dE/dP 7 meV per GPa, though a soft crystal's error per GPa can be many times that, and those tests say nothing of a magnet's slopes."}, "notes": ["The remaining notes are on the crystal's structure and ground state.", "r²SCAN can choose the wrong magnetic order, or give one to a crystal that really has none."], "caution": "Some of these results are doubtful; see the notes after them.", "structure": {"cell": {"a": 5.099, "c": 13.978}, "sites": [["Mg", "3a", 0, 0, 0], ["Rh", "3a", 0, 0, 0.1978], ["Rh", "3a", 0, 0, 0.7021], ["Ru", "3a", 0, 0, 0.5087], ["O", "9b", 0.0007, 0.698, 0.6024], ["O", "9b", 0.0069, 0.3148, 0.1047]], "relaxed_in": "r²SCAN", "starting_structure": "a calculated one from the Alexandria database"}, "values": {"gap_slope_with_pressure_meV_per_GPa": 0.1, "gap_slope_with_log_volume_eV": -0.01, "least_direct_gap_slope_with_log_volume_eV": -0.48, "log_moment_slope_with_log_volume": 0.16, "hydrostatic_bulk_modulus_GPa": 214}, "ground_state": {"method": "r²SCAN", "program": "dft", "energy_above_hull_meV_per_atom": 40, "band_gap_eV": 0.2, "magnetic_order": "ferromagnetic"}, "notes_on_the_results": {"notes": ["With 1% less and more volume (steps of 0.01 in ln V), and the shape and atoms relaxed, in the same magnetic order, the pressure changes by +2.19 and −2.09 GPa, which is a bulk modulus of 214 GPa. Each 1% of volume changes a by 0.32% and c by 0.37%.", "The r²SCAN gap changes by 0 meV when squeezed and by 0 meV when stretched, so dE/d ln V is −0.01 eV and dE/dP is 0.1 meV per GPa.", "The least direct gap changes by +5 meV when squeezed and by −4 meV when stretched, so its dE/d ln V is −0.48 eV and its dE/dP is 2.2 meV per GPa.", "The integral of the spin density's size, which is 0.21 μB per atom, changes by −0.16% when squeezed and by +0.16% when stretched, so d ln m/d ln V is 0.16. The net moment doesn't change.", "A slope of under 1 eV in the volume is within the method's error, so even its sign is unsure.", "The remaining notes are on the crystal's structure and ground state.", "A distortion to a lower symmetry strains the crystal by up to 1.1% and shifts atoms by up to 0.04 Å, which is averaged out in the structure that is given.", "Without a U, the gap in r²SCAN of a compound with moments on an open d shell can be several times too narrow.", "The ground state leaves out spin–orbit coupling, which is strong on Ru, and can change or remove the moments, and with them the order and any gap."]}, "run_times": {"this_property": ["r²SCAN relaxation in a fixed cell, 9 runs (10 atoms, 392 k-points, spin-polarised): from 24 s (1 step) to 94 s (5 steps) on 16 vCPUs (AMD EPYC), summing to 8.8 min.", "r²SCAN single point with band energies, 3 runs (10 atoms, 392 k-points, spin-polarised): from 36 s (bands at 656 k-points) to 51 s (bands at 657 k-points) on 16 vCPUs (AMD EPYC), summing to 2.2 min.", "Together these used 2.9 vCPU-hours."]}}